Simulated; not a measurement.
{"formula": "KPbCuCl6", "space_group": "C2", "property": "relaxed structure and formation energy", "method": {"name": "r²SCAN+rVV10", "program": "dft"}, "notes": ["A learned potential took the relaxation's first steps, and DFT finished it. No distortion of lower symmetry was looked for, except any that an order of spins or orbitals brings, so the crystal may be unstable against one.", "The values with spin–orbit coupling rest on a further run, with no atom moved and the spins started along c. All the others leave it out. In our tests on four compounds of Pb, formation energies lay 0.12 eV per atom below measured enthalpies on average without the coupling, and 0.03 below with it.", "The hull is built from a list of measured and predicted phases of these elements, in the same method. Most of those were relaxed by a learned potential and then loosely by DFT, which in a few left the potential's cell as it was.", "In our tests the cohesive energies of 22 transition metals missed by 0.4 eV per atom on average, and a compound carries its elements' errors in proportion.", "Without spin–orbit coupling, which lowers free atoms of Tl, Pb, Bi and Po, the cohesive energy is too high.", "A label such as Cl1 counts that element's sites, in the structure's order.", "The formation energy is relative to bcc K, fcc Pb, fcc Cu and Cl₂ molecules.", "Our list of phases has no other structure of this formula, so none was compared.", "r²SCAN binds monovalent Cu in halides too weakly against divalent Cu and the metal, by 0.3 to 0.5 eV for each Cu atom in our tests against measurement. So it makes the real CuCl, CuBr and CuI unstable, and halides with less Cu too stable.", "Its gap is called direct or indirect in the zone of the magnetic cell, which is twice as large as the crystal's primitive cell and folds its bands.", "Without a U, the gap in r²SCAN+rVV10 of a compound with moments on an open d shell can be several times too narrow.", "r²SCAN+rVV10 can choose the wrong magnetic order, or give one to a crystal that really has none."], "values": {"formation_energy_eV_per_atom": -1.218, "energy_above_hull_meV_per_atom": 94, "cohesive_energy_eV_per_atom": 3.0, "band_gap_eV": 0.35, "gap_is_direct": false, "least_direct_gap_eV": 0.45, "density_g_per_cm3": 3.39, "volume_Å3_per_atom": 28.41, "magnetic_order": "antiferromagnetic", "kind_of_order_is_decided_in_this_method": true, "net_moment_μB_per_formula_unit": 0.0, "formation_energy_with_spin_orbit_eV_per_atom": -1.188, "band_gap_with_spin_orbit_eV": 0.35, "dimensions_of_bonding": 3, "is_polar": true, "nearest_neighbours_Å": {"Cu–Cl": 2.29, "Pb–Cl": 2.62, "K–Cl": 3.08}, "neighbours": {"K": "6 Cl (2 at 3.08, 2 at 3.10 and 2 at 3.13 Å) [KCl₆ octahedron, angles 78 to 109°]", "Pb": "6 Cl (2 at 2.62 and 4 at 2.76 Å) [PbCl₆ octahedron, angles 73 to 110°]", "Cu": "6 Cl (2 at 2.29, 2 at 2.30 and 2 at 2.91 Å) [CuCl₆ octahedron, uneven bonds, angles 85 to 99°]", "Cl1": "1 Cu at 2.29 Å, 1 Pb at 2.76 Å (Cu–Cl–Pb 98°) and 1 K at 3.10 Å", "Cl2": "1 Cu at 2.30 Å, 1 Pb at 2.76 Å and 1 K at 3.08 Å", "Cl3": "1 Pb at 2.62 Å, 1 Cu at 2.91 Å and 1 K at 3.13 Å"}, "shortest_distances_of_other_pairs_Å": {"Pb–Cu": 3.83}, "lowest_mixture_of_other_formulas": [{"formula": "K2PbCl6", "space_group": "P2_1/c", "share_of_atoms": 0.5, "formation_energy_eV_per_atom": -1.598, "structure_is_from": "the Materials Project"}, {"formula": "CuCl2", "space_group": "C2/m", "share_of_atoms": 0.333, "formation_energy_eV_per_atom": -0.804, "structure_is_from": "the Materials Project"}, {"formula": "PbCl2", "space_group": "Pnma", "share_of_atoms": 0.167, "formation_energy_eV_per_atom": -1.464, "structure_is_from": "the Materials Project"}], "energy_above_that_mixture_meV_per_atom": 94}, "structure": {"cell": {"a": 7.081, "b": 10.943, "c": 6.639, "beta": 96.18}, "sites": [["K", "2a", 0, 0, 0], ["Pb", "2b", 0, 0.3398, 0.5], ["Cu", "2b", 0, 0.6897, 0.5], ["Cl", "4c", 0.1271, 0.5434, 0.7207], ["Cl", "4c", 0.1715, 0.8356, 0.6891], ["Cl", "4c", 0.2, 0.2022, 0.7656]], "relaxed_in": "r²SCAN+rVV10", "before_relaxation": {"source": "a calculated one from the Alexandria database", "space_group": "C2", "cell": {"a": 7.353, "b": 11.145, "c": 6.887, "beta": 97.19}, "sites": [["K", "2a", 0, 0, 0], ["Pb", "2b", 0, 0.3421, 0.5], ["Cu", "2b", 0, 0.6908, 0.5], ["Cl", "4c", 0.1168, 0.5478, 0.7201], ["Cl", "4c", 0.1738, 0.8352, 0.6769], ["Cl", "4c", 0.1865, 0.2061, 0.7672]]}}, "notes_on_the_results": {"notes": ["Through its 6 Cl, Pb shares edges with 3 Cu. Through its 6 Cl, Cu shares edges with 3 Pb. That count leaves out K.", "Spin–orbit coupling changes the gap by at most a third, and on average narrows the direct gaps by under a third of the least one, so the bands are taken not to be inverted by it."], "on_the_method": {"known_error": "On compounds with a large volume per atom in our tests, it missed measured formation enthalpies by 0.06 eV per atom and volumes by 1.7% on average. Its competing phases and elements may have used any of our builds. Put on one zero, their energies agreed within 0.13 meV per atom in nine of ten, but about one magnetic run in fifty ended in another state."}}, "run_times": {"relaxation_and_ground_state": ["The learned potential PET-MAD, first guess at the structure, which DFT may not use (9 atoms): 14 s on 4 vCPUs (AMD EPYC).", "r²SCAN+rVV10 single point, 2 runs (9 atoms): 19 s (84 k-points, light settings) and 32 s (36 k-points, spin-polarised) on 4 vCPUs (Intel Xeon).", "r²SCAN+rVV10 single point, 14 runs (spin-polarised): from 11 s (9 atoms, 96 k-points, light settings) to 71 s (18 atoms, 180 k-points) on 16 vCPUs (Intel Xeon), summing to 7.0 min.", "r²SCAN+rVV10 relaxation (9 atoms, 150 k-points, spin-polarised, 7 steps): 40 s on 16 vCPUs (Intel Xeon).", "r²SCAN+rVV10 single point with band energies, 3 runs (18 atoms, spin-polarised): from 46 s (32 k-points, bands at 12 k-points) to 2.1 min (180 k-points, bands at 24 k-points) on 16 vCPUs (Intel Xeon), summing to 4.7 min.", "r²SCAN+rVV10+SOC single point with band energies, 2 runs (18 atoms, 32 k-points): 99 s (bands at 12 k-points) and 2.9 min (with a search for the band edges over many further k-points) on 16 vCPUs (Intel Xeon).", "Together these used 4.6 vCPU-hours."]}}